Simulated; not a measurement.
{"defect": "interstitial H", "place": "3.1 Å inside the electrode from interface 1", "stack": "amorphous Al₂O₃ between Ru(0001) electrodes", "series": ["Interstitial H, in a stack of amorphous Al₂O₃ between Ru(0001) electrodes, by its depth", "Interstitial H inside the electrode, for amorphous Al₂O₃ between electrodes, by the electrode"], "model": "The clean cell has 215 atoms and an area of 95 Å², with sides of 9.8 and 9.8 Å. It repeats the electrode and the oxide with no vacuum, so it's a shorted capacitor with two interfaces, whose outer planes of metal are 18.9 Å apart. The electrode is 5 atomic planes of hcp Ru(0001). It has r²SCAN's lattice. The oxide has its exact formula, with no further oxygen for the electrode. So thin a glass lies partly in layers along the electrodes. The learned potential PET-MAD melted the oxide and cooled it over 19 ps to its bulk's density, with springs that kept the electrode whole and the layers from mixing. r²SCAN took the lowest of 3 such stacks, tried 14 local disturbances on it (none of the last round lowered it by over 0.06 eV), and relaxed its atoms and period. It is one model, and a real interface has many structures. A barrier comes from a straight line through the oxide's inner potentials, extended towards the metal, though in a glass they can bend. ", "method": "Plane-wave PAW DFT, with waves that fade out about a cutoff of 510 eV and end at 561, a shifted 2×2×1 k-mesh and 0.2 eV of Gaussian smearing, extrapolated to none. The meta-GGA r²SCAN relaxed all the atoms. The screened hybrid HSE06, the meta-GGA LAK and the GGA PBEsol are single points on its structures. Each functional's last run had a search for lower electronic states, and a free spin unless a note says otherwise. A hybrid gives the oxide the widest gap of these, and is the least suited to the metal. The learned potential PET-MAD tried it in 14 voids of this region, and relaxed 19 more starts around the best. r²SCAN relaxed 5 of the resulting forms. Before r²SCAN's lowest form was chosen, another learned potential relaxed 64 distortions of the best so far, and r²SCAN relaxed 2 of the new forms that it gave. The lattice is the clean stack's. Every formation energy includes r²SCAN's step to a 4×4×1 mesh, which is −0.02 eV. The oxide's band edges are its bulk's in the same functional, lined up by the potential at its inner atoms. A glass's lie in the tails of its bands. The cell is neutral, so any charge on the defect comes from the electrodes, whose Fermi level sets it. Every value is for this cell's 10.5 × 10¹³ defects per cm², with no correction to a lone defect. Inside the oxide that density favours smaller charges, lowers a positive defect's levels and raises a negative one's. No value has vibrations or temperature.", "known_errors": "Against 10 measured barriers for electrons, in stacks with stoichiometric interfaces, HSE06 was 1.34 eV off on average (42% of their size), mostly too low. That failed our check, as it did no better between like cases than predicting no change. Against 8 measured barriers for electrons, in stacks with oxidised interfaces, HSE06 was 0.80 eV off on average (25% of their size), mostly too low. That failed our check, as it did no better between like cases than predicting no change. A defect's shift of the barrier had the measured sign in 9 of 9 cases in HSE06, as a median over sites, though 7 of those medians were under 0.1 eV. No formation energy or size of a shift was checked. Where this model's barriers differ from a real gate's, a defect inside the oxide can take another charge there, and its energy differs by about its charge times that. In r²SCAN, doubling the cell's area (at one k-point) lowered the formation energies of charged defects inside the oxide by 0.07 to 0.21 eV in HfO₂ (four cases, averaging 3.5% of their mean size) and by 0.4 to 0.5 eV in SiO₂ (three, 23%). It moved two in amorphous Al₂O₃ by −0.1 and +0.7 eV, the second of which had rebuilt the small cell's glass, and two at an interface by up to 0.06 eV. A harder search, from other random starts, agreed within 0.02 eV in 22 of 23 sampled cases, and lowered one O vacancy in a glass by 1.4 eV (23%). Both used only PET-MAD. Further starts from another learned potential lowered 5 of 50 cases by over 0.1 eV, by a median of 0.4 eV (19%) and up to 4.8, and the method says whether this case had those. No search annealed, so a lower form can still be missed, above all in a glass.", "notes": ["With a free spin HSE06 makes a false magnet of this electrode (0.30 μB on its average atom), so its values here have no spin."], "conventions": "A formation energy exchanges atoms with H₂ molecules. Edges and peaks count from the Fermi level, and the near atoms' places from the defect, with z rising through the oxide from interface 1 to 2. The barrier runs from the Fermi level to the oxide's conduction edge. The bands' shift fades towards a far electrode because the two are shorted. The barrier's shift follows that of the bands back to the nearer interface, and a positive one raises the electrode's effective work function.", "formation_energy_eV": {"HSE06": 0.2, "LAK": 0.38, "r²SCAN": 0.31, "PBEsol": 0.08}, "shift_of_that_barrier_eV": {"HSE06": 0.01, "LAK": 0.01, "r²SCAN": 0.01, "PBEsol": 0.01}, "agreement_of_the_functionals": {"formation_energy": "the same sign in all, with a spread of 0.30 eV, or 124% of its mean size", "shift_of_the_barrier": "within 0.02 eV of zero in all, with a spread of 0.00 eV"}, "relaxed_structure": {"r²SCAN": {"bonds_angstrom": {"H216": {"Ru37": 1.91, "Ru38": 1.92, "Ru34": 1.94, "Ru50": 1.94, "Ru54": 1.96, "Ru51": 1.98}}, "largest_move_of_a_host_atom_angstrom": {"within 5 Å": 0.06, "beyond": 0.03}, "near_atoms_angstrom": {"H216": [0.0, 0.0, 0.0], "Ru37": [-0.37, 1.54, -1.08], "Ru38": [-1.13, -1.13, -1.05], "Ru34": [1.55, -0.45, -1.08], "Ru50": [1.15, 1.1, 1.11], "Ru54": [-1.54, 0.43, 1.14], "Ru51": [0.39, -1.56, 1.15], "Ru53": [-0.76, 3.04, 1.06], "Ru41": [0.86, -1.06], "Ru35": [0.75, -3.05, -1.06], "Ru33": [2.28, 2.17, -1.07], "Ru55": [-2.26, -2.19, 1.12], "Ru47": [3.03, -0.89, 1.08], "Ru64": [1.52, -0.42, 3.14], "Ru67": [-0.35, 1.54, 3.15], "Ru24": [-1.52, 0.41, -3.15], "Ru21": [0.38, -1.52, -3.17]}}}, "other_minima_without_the_electronic_search": {"r²SCAN": [{"eV_higher": 0.41, "bonded_to": "four Ru"}]}, "electrons": {"HSE06": {"bader_charges": {"H216": -0.21, "Ru37": 0.02, "Ru38": 0.02, "Ru34": 0.02, "Ru50": 0.08, "Ru54": 0.08, "Ru51": 0.08}, "their_changes_from_the_clean_stack": {"Ru37": 0.03, "Ru38": 0.02, "Ru34": 0.03, "Ru50": 0.02, "Ru54": 0.02, "Ru51": 0.02}, "shift_of_the_oxide's_bands_eV_by_distance_from_that_interface": {"4 Å": 0.01, "7 Å": 0.01, "10 Å": 0.01, "12 Å": 0.0, "15 Å": 0.0}}, "LAK": {"bader_charges": {"H216": -0.32, "Ru37": 0.03, "Ru38": 0.04, "Ru34": 0.04, "Ru50": 0.1, "Ru54": 0.1, "Ru51": 0.1}, "their_changes_from_the_clean_stack": {"Ru37": 0.04, "Ru38": 0.04, "Ru34": 0.04, "Ru50": 0.04, "Ru54": 0.04, "Ru51": 0.04}, "spin_on_the_near_atoms_muB": 0.02, "shift_of_the_oxide's_bands_eV_by_distance_from_that_interface": {"4 Å": 0.0, "7 Å": 0.0, "10 Å": 0.0, "12 Å": 0.0, "15 Å": 0.0}}, "r²SCAN": {"bader_charges": {"H216": -0.24, "Ru37": 0.02, "Ru38": 0.03, "Ru34": 0.03, "Ru50": 0.08, "Ru54": 0.08, "Ru51": 0.08}, "their_changes_from_the_clean_stack": {"Ru37": 0.03, "Ru38": 0.03, "Ru34": 0.03, "Ru50": 0.03, "Ru54": 0.03, "Ru51": 0.03}, "spin_on_the_near_atoms_muB": 0.0, "shift_of_the_oxide's_bands_eV_by_distance_from_that_interface": {"4 Å": 0.0, "7 Å": 0.0, "10 Å": 0.0, "12 Å": 0.0, "15 Å": 0.0}}, "PBEsol": {"bader_charges": {"H216": -0.19, "Ru37": 0.01, "Ru38": 0.02, "Ru34": 0.02, "Ru50": 0.07, "Ru54": 0.07, "Ru51": 0.07}, "their_changes_from_the_clean_stack": {"Ru37": 0.02, "Ru38": 0.02, "Ru34": 0.03, "Ru50": 0.02, "Ru54": 0.03, "Ru51": 0.02}, "spin_on_the_near_atoms_muB": 0.0, "shift_of_the_oxide's_bands_eV_by_distance_from_that_interface": {"4 Å": 0.0, "7 Å": 0.0, "10 Å": 0.0, "12 Å": 0.0, "15 Å": 0.0}}}, "run_times": ["survey of an interstitial's places with the learned potential PET-MAD (216 atoms): 61 s on 16 vCPUs (AMD EPYC).", "search of the defect's forms with the learned potential PET-MAD (216 atoms): 218 s on 16 vCPUs (AMD EPYC).", "relaxation with r²SCAN, 8 runs (215 to 216 atoms): 51 to 350 s each on 16 vCPUs (AMD EPYC, AMD EPYC 9755, Intel Xeon, Intel Xeon 6975P-C).", "single point with r²SCAN, 4 runs (215 to 216 atoms): 232 to 2,264 s each on 16 vCPUs (AMD EPYC, Intel Xeon, Intel Xeon 6975P-C).", "relaxations with a learned potential, and not DFT (216 atoms): 7 s on one shared H100.", "single point with HSE06 (215 atoms): 897 s on one H200.", "single point with HSE06, 2 runs (215 to 216 atoms): 46 s each on one H100.", "single point with LAK (215 atoms): 1,353 s on 16 vCPUs (AMD EPYC).", "single point with LAK (216 atoms): 57 s on one H100.", "single point with PBEsol, 2 runs (215 to 216 atoms): 260 to 949 s each on 16 vCPUs (AMD EPYC, Intel Xeon Platinum 8488C)."]}